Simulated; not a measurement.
{"formula": "CsLiZrBr6", "space_group": "P-31c", "property": "Bader charges", "method": {"name": "r²SCAN+rVV10, with Bader's analysis of the density", "program": "our DFT code", "known_error": "In our tests on over 100 crystals, our DFT code's and VASP's mean charges of an element differed by 0.01 e in the median, and by about 0.3 e at most, in perchlorates, where our DFT code's match a calculation with all the electrons."}, "notes": ["A Bader charge is not an oxidation state: in a salt it's usually smaller, and in an alloy it also counts how the atoms share the space.", "Our own script averages the atoms' charges, and gives any maximum of the density on a bond between two like atoms of a non-metal or metalloid to those atoms.", "The remaining notes are on the crystal's structure and ground state.", "The gap of a halide in r²SCAN+rVV10 is typically 25 to 35% too narrow, by our tests."], "values": {"mean_charges_e": {"Cs": 0.88, "Li": 0.91, "Zr": 2.3, "Br": -0.68}, "mean_basin_volumes_Å3": {"Cs": 39.4, "Li": 3.8, "Zr": 12.7, "Br": 39.8}}, "structure": {"cell": {"a": 6.876, "c": 16.222}, "sites": [["Cs", "2b", 0, 0, 0], ["Li", "2c", "1/3", "2/3", 0.25], ["Zr", "2d", "2/3", "1/3", 0.25], ["Br", "12i", 0.0084, 0.3687, 0.656]], "relaxed_in": "r²SCAN+rVV10", "starting_structure": "a calculated one from the Alexandria database"}, "ground_state": {"method": "r²SCAN+rVV10", "program": "our DFT code", "energy_above_hull_meV_per_atom": 65, "magnetic_order": "none"}, "notes_on_the_results": {"notes": ["The basins leave out 11% of the cell, where the density is under 0.001 electrons per bohr³."]}, "run_times": {"this_property": ["Our DFT code, r²SCAN+rVV10 single point with Bader charges (18 atoms, 75 k-points): 18 s on 16 vCPUs (Intel Xeon)."]}}